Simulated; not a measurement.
{"formula": "Zn2TiO4", "space_group": "P4_322", "property": "Seebeck coefficient against doping and temperature", "of": {"carriers": "holes"}, "method": {"name": "Boltzmann equation at a constant relaxation time, on HSE06's bands with spin–orbit coupling, as our own script fitted them to its levels and r²SCAN's", "program": "The DFT code and BoltzTraP2 26.3.1", "known_error": "In our only tests with gaps over 1 eV in r²SCAN, on three oxides and TiCoSb, whose gaps reach 2.2 eV, it fell short of all 14 measured coefficients, typically by a third. Our checks add no k-points between the lines that a note describes, so a value can occasionally be off by several times what they show, above all where many bands cross near an edge, as in a supercell."}, "notes": ["Each mass is that of one parabolic band with as many holes and the same conductivity or Seebeck coefficient.", "While one sign of carrier conducts, the coefficient depends on how the relaxation time changes with energy, and not on its length. The second set of values has scattering in proportion to the density of states, which in doped crystals missed measurements by more, nearly always falling short, and sometimes had the wrong sign.", "Doping only moves the Fermi level in the static crystal's bands, which is crude at 10²¹ per cm³. Phonon drag and polarons are left out, and whether the crystal can be so doped or so heated isn't calculated.", "The remaining notes are on the crystal's structure and ground state.", "The gap in r²SCAN is typically 20 to 30% too narrow, by our tests."], "caution": "Some of these results are doubtful; see the notes after them.", "values": {"net_doping_per_cm3": [1e+18, 1e+19, 1e+20, 1e+21], "seebeck_coefficient_microvolt_per_K": {"300 K": [718, 519, 322, 139], "600 K": [792, 594, 396, 201], "900 K": [830, 632, 434, 236]}, "seebeck_coefficient_with_scattering_by_density_of_states_microvolt_per_K": {"300 K": [676, 478, 281, 90], "600 K": [742, 543, 345, 148], "900 K": [785, 586, 388, 191]}, "seebeck_coefficient_by_axis_microvolt_per_K": {"a": {"300 K": [717, 518, 321, 137], "600 K": [788, 590, 392, 196], "900 K": [825, 627, 428, 231]}, "c": {"300 K": [null, null, null, null], "600 K": [null, null, null, null], "900 K": [null, null, null, null]}}, "conductivity_over_relaxation_time_1e18_per_ohm_m_s": {"300 K": [0.013, 0.13, 1.3, 13], "600 K": [0.01, 0.1, 1.0, 9.4], "900 K": [0.0075, 0.075, 0.74, 6.9]}, "conductivity_over_relaxation_time_by_axis_1e18_per_ohm_m_s": {"a": {"300 K": [0.019, 0.19, 1.9, 19], "600 K": [0.015, 0.15, 1.5, 14], "900 K": [0.011, 0.11, 1.1, 9.8]}, "c": {"300 K": [null, null, null, null], "600 K": [null, null, null, null], "900 K": [null, null, null, null]}}, "fermi_level_below_the_valence_band_top_eV": {"300 K": [-0.15, -0.09, -0.03, 0.05], "600 K": [-0.36, -0.24, -0.12, 0.01], "900 K": [-0.6, -0.42, -0.24, -0.06]}, "conductivity_mass_in_electron_masses": {"300 K": [2.2, 2.2, 2.2, 2.2], "600 K": [2.8, 2.8, 2.8, 3.0], "900 K": [3.8, 3.8, 3.8, 4.1]}, "seebeck_mass_in_electron_masses": {"300 K": [5.7, 5.7, 5.6, 5.5], "600 K": [5.0, 5.0, 5.0, 4.8], "900 K": [4.5, 4.5, 4.5, 4.4]}, "highest_power_factor_over_relaxation_time_1e10_W_per_m_K2_s": {"300 K": 25, "600 K": 38, "900 K": 39}, "doping_at_that_power_factor_per_cm3": {"300 K": 9e+20, "600 K": 1e+21, "900 K": 1e+21}, "seebeck_coefficient_at_that_power_factor_microvolt_per_K": {"300 K": 147, "600 K": 201, "900 K": 236}, "gap_of_these_bands_eV": 4.16}, "structure": {"cell": {"a": 5.999, "c": 8.38}, "sites": [["Zn", "4a", 0, 0.2432, 0], ["Zn", "4c", 0.2534, 0.2534, 0.625], ["Ti", "4b", 0.5, 0.2376, 0], ["O", "8d", 0.0244, 0.2646, 0.2503], ["O", "8d", 0.265, 0.4844, 0.0168]], "relaxed_in": "r²SCAN", "starting_structure": "a measured one from the Crystallography Open Database"}, "ground_state": {"method": "r²SCAN", "program": "dft", "energy_above_hull_meV_per_atom": 13, "magnetic_order": "none"}, "notes_on_the_results": {"notes": ["The bands are r²SCAN's, corrected by a fit to HSE06's own levels at 36 k-points. Near the edges the fit misses a point that is left out of it by about 3 meV, on average.", "The bands have a gap of 4.16 eV, against a gap of 2.78 eV in r²SCAN with spin–orbit coupling.", "Within 0.3 eV of their top, the valence bands have maxima at Γ (one valley, shared by 3 bands), at Γ (one valley, 0.06 eV lower), at X (2 valleys, 0.12 eV lower), at R (2 valleys, 0.17 eV lower) and further off at other points. Valleys with a barrier of under 15 meV between them count as one. Where two bands cross, the interpolation can make the crossing look like a valley.", "The sums count the calculated bands' states within 1.2 eV of the band edges, with BoltzTraP2's limit on the Fermi function's argument (fd._FD_XMAX) set to 60. For the second set, our script finds the mean squared velocity at each energy in bins of 0.005 meV, on up to eight randomly shifted k-meshes.", "BoltzTraP2 interpolated the bands from 133 k-points that symmetry leaves distinct, and misses further points near the edges by about 2 meV. The crystal's lattice planes lie up to 8.4 Å apart, so each k-point near a band edge was put on a line of 12 across the zone, at right angles to those planes. As a check, the sums were repeated with lines of half as many, and with a Fourier series that is smoother from one line to the next, each time with other random shifts. That changes the given tables of Seebeck coefficients and conductivities by 3% or less, with a coefficient's size taken as at least 86 μV/K and at most 500. Any that it changes by over 5%, or doesn't give, is null, as is an axis's coefficient wherever its conductivity is. So is any mass or power factor that rests on one, or itself changes by over 10%, or whose best doping isn't settled.", "The values without an axis are for grains of all orientations side by side. It can conduct under 5% as well along c as it does at best, so the coefficient there is of little use.", "The highest power factor is sought among the dopings of 10¹⁷ to 10²¹ per cm³ that give the coefficient the carriers' own sign, and leave the Fermi level within 0.5 eV of the gap. At 600 and 900 K it is still rising at one of those limits."]}, "run_times": {"this_property": ["r²SCAN+SOC single point with band energies, 6 runs (28 atoms, 36 k-points): from 24 s (bands at 6 k-points) to 2.6 min (bands at 44 k-points) on 16 vCPUs, summing to 7.5 min.", "Gaussian-process model of a hybrid's correction to the bands, 3 runs: 2 to 3 s each on 4 vCPUs (AMD EPYC), summing to 7 s.", "HSE06+SOC single point with band energies, 5 runs (28 atoms, 18 k-points, bands at 6 k-points, light settings): 2.7 to 3.6 min each on 32 vCPUs (AMD EPYC), summing to 16 min.", "BoltzTraP2, band interpolation and Boltzmann transport, 3 runs (28 atoms, 50 bands): from 69 s (72 irreducible k-points) to 77 s (133 irreducible k-points) on 4 vCPUs (AMD EPYC), summing to 3.6 min.", "BoltzTraP2, band interpolation and search for valleys (28 atoms, 50 bands, 52 irreducible k-points): 4 s on 4 vCPUs (AMD EPYC).", "Together these used 11 vCPU-hours."]}}